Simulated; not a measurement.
{"formula": "ZrSeS", "space_group": "P3m1", "property": "relaxed structure and ground state", "method": {"name": "PBE+D3", "program": "dft", "in_general": "The crystal is relaxed with density functional theory in a plane-wave PAW code, using PBE+D3, with spin. That is PBE, a GGA functional, with the D3(BJ) correction for dispersion forces. DFT starts from a learned potential's guess (PET-MAD or PET-OMat) where that lies near the starting structure, and from the starting structure too where the guess goes far. A few collinear magnetic orders are tried wherever a moment survives, and the relaxation keeps the starting symmetry unless such an order lowers it. All this is at 0 K, for perfectly ordered crystals, without zero-point energy, spin–orbit coupling or a Hubbard U.", "caveats": ["Real crystals have S and Se mixed at random. This is an ordered model, with S on one side of each layer and Se on the other."]}, "values": {"volume_Å3_per_atom": 23.09, "density_g_per_cm3": 4.85, "formation_energy_eV_per_atom": -1.471, "band_gap_eV": 0.42, "least_direct_gap_eV": 1.21, "magnetic_order": "none"}, "structure": {"cell": {"a": 3.686, "c": 5.886}, "sites": [["Zr", "1a", 0, 0, 0], ["Se", "1b", "1/3", "2/3", 0.2798], ["S", "1c", "2/3", "1/3", 0.761]], "relaxed_in": "PBE+D3", "starting_structure": "a calculated one from the Materials Project", "before_relaxation": {"space_group": "P3m1", "cell": {"a": 3.75, "c": 6.235}, "sites": [["Zr", "1a", 0, 0, 0], ["Se", "1b", "1/3", "2/3", 0.2591], ["S", "1c", "2/3", "1/3", 0.7784]]}}, "notes_on_the_results": {"notes": ["Relaxed ZrSeS: space group P3m1, 3 atoms in the primitive cell, 23.09 Å³ per atom, 4.85 g/cm³", "Neighbours: Zr has 3 S at 2.55 Å and 3 Se at 2.69 Å [ZrS₃Se₃ octahedron, angles 86 to 93°]. Se has 3 Zr at 2.69 Å. S has 3 Zr at 2.55 Å. The shortest Zr–Zr distance is 3.69 Å.", "The strongest bonds, judged by their lengths, form layers, and the shortest contact between those is Se–S at 3.54 Å.", "Formation energy: −1.471 eV per atom, from hcp Zr (space group P6_3/mmc), trigonal Se (space group P3_121) and orthorhombic S₈ (space group Fddd).", "Magnetism: no moments survive from a start with parallel spins.", "Band gap (PBE+D3): 0.42 eV, indirect, from Γ to L. The least direct gap is 1.21 eV, at Γ."]}, "run_times": {"this_calculation": ["PBE+D3 single point, 2 runs (3 atoms): 4 s (144 k-points, spin-polarised) and 5 s (800 k-points) on 4 vCPUs (AMD EPYC).", "PBE+D3 relaxation, 2 runs (3 atoms): 7 s (288 k-points, 7 steps) and 8 s (700 k-points, 4 steps) on 4 vCPUs (AMD EPYC).", "PBE+D3 single point with band energies, 2 runs (3 atoms, 450 k-points): 4 s (bands at 16 k-points) and 7 s (bands at 203 k-points) on 4 vCPUs (AMD EPYC).", "s-dftd3, D3 dispersion energies at several volumes (3 atoms): 2 s on 4 vCPUs (Intel Xeon).", "Together these used 2.5 vCPU-minutes."]}}